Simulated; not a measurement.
{"formula": "BiSb7Te12", "space_group": "C2/m", "property": "point defect", "of": {"defect": "Sn on Bi's site"}, "method": {"name": "HSE06 supercell at one k-point, with the atoms held where r²SCAN+rVV10 left them after a search in PBEsol, and corrected for its size", "program": "VASP 6.6.1, with our DFT code for the band gap and the permittivities, and pydefect 0.10.1 for the correction", "known_error": "Twenty donors' levels were 0.13 eV from measured ones on average, but the eight deeper than 0.1 eV were 0.3 off and the worst 1.2."}, "notes": ["Only the nearest neighbours are listed, so longer bonds may be left out.", "A shallow level's depth isn't the hybrid's own, since the model takes its mass and permittivity from the study in r²SCAN.", "The remaining notes are on the crystal's structure and ground state.", "The ground state's band edges weren't searched for again with spin–orbit coupling, so its gap with that may be too wide. The ground state's two gaps alone don't show whether spin–orbit coupling has inverted the bands.", "Without spin–orbit coupling, the gap in r²SCAN+rVV10 of a compound of Pb, Bi or Po can be far wider than the real one, as it is in PbTe and Bi₂Te₃.", "With spin–orbit coupling a gap in r²SCAN+rVV10 is usually too narrow, unless the bands are inverted, so it needn't be nearer the real one than the gap without."], "values": {"host_band_gap_eV": 0.48, "stable_charges": [0, -1], "transition_levels": [{"charges": "0/-1", "above_valence_band_eV": 0.0, "below_conduction_band_eV": 0.48, "kind": "shallow acceptor"}]}, "structure": {"cell": {"a": 14.898, "b": 17.192, "c": 11.474, "beta": 115.62}, "sites": [["Bi", "4i", 0.1035, 0, 0.8066], ["Sb", "4i", 0.3949, 0, 0.1879], ["Sb", "8j", 0.1004, 0.2498, 0.8055], ["Sb", "8j", 0.146, 0.375, 0.1919], ["Sb", "8j", 0.1477, 0.1257, 0.1908], ["Te", "2a", 0, 0, 0], ["Te", "2b", 0, 0.5, 0], ["Te", "4g", 0, 0.2499, 0], ["Te", "4i", 0.2198, 0, 0.6411], ["Te", "4i", 0.2852, 0, 0.3531], ["Te", "8j", 0.0341, 0.3754, 0.3547], ["Te", "8j", 0.0393, 0.1284, 0.3591], ["Te", "8j", 0.215, 0.2503, 0.6455], ["Te", "8j", 0.2491, 0.3741, -0.0004]], "relaxed_in": "r²SCAN+rVV10", "starting_structure": "an ordered model of a disordered alloy, made by putting other elements into a structure from the Materials Project or the Crystallography Open Database and relaxing it with the learned potential PET-OMat"}, "ground_state": {"method": "r²SCAN+rVV10", "program": "our DFT code", "energy_above_hull_meV_per_atom": 0, "magnetic_order": "none"}, "notes_on_the_results": {"notes": ["Charges from +1 to −1 were calculated, in a supercell of 80 atoms whose images lie 13.7 Å apart. There, at one mean-value k-point, away from Γ, VASP relaxed eight defect structures with PBEsol, and then, with r²SCAN+rVV10, the best at each charge that the defect held. A relaxation stops, often at its first step in the second functional, once it is predicted to gain under 4 meV more in the first or 8 meV in the second, and that gain is counted. One that runs out of steps may have up to 50 meV left. The size correction (after Kumagai and Oba) uses a static permittivity of 24 to over 200 by axis, from our DFT code's perturbation theory with r²SCAN. That functional gives this crystal a direct gap of only 0.34 eV, so the permittivity is a rough one, from a coarse k-mesh that avoids the points of high symmetry.", "VASP then ran HSE06 on two of the defect's structures and on the perfect cell, with the atoms held. Those are the states that were stable in r²SCAN or might become so, and the hybrid hasn't tested any other charge. The valence-band top is the perfect cell's highest level, moved by r²SCAN's step from its k-point to the true top, and the gap of 0.5 eV is HSE06's by our DFT code. These values leave out spin–orbit coupling, which narrows the ground state's gap by 0.14 eV.", "As the Fermi level rises through the gap, the defect's charge goes from 0 to −1. (0/−1) is shallow: no deeper state of its hole was found, and a hydrogen-like model with a calculated band mass of 0.14 free-electron masses binds it by under 0.01 eV. No positive state was found to be stable in the gap.", "Counting from the valence-band top, the study from r²SCAN+rVV10's energies, in the same gap, has (0/−1) shallow, under 0.01 eV from the valence-band top by a hydrogen-like model.", "At a charge of −1, it has 6 Te at 3.06 to 3.21 Å, where Bi had 6 Te at 3.07 to 3.20 Å."]}, "run_times": {"this_property": ["Our DFT code, r²SCAN single point (40 atoms, 8 k-points): 31 s on 4 vCPUs (Intel Xeon).", "Our DFT code, r²SCAN single point (40 atoms, 36 k-points): 30 s on 16 vCPUs (AMD EPYC).", "Our DFT code, r²SCAN single point with band energies, 4 runs (40 atoms, 3×3×3 k-mesh): from 37 s (bands at 30 k-points) to 77 s (bands at 59 k-points) on 16 vCPUs (AMD EPYC), summing to 3.2 min.", "Our DFT code, r²SCAN single point with band energies (40 atoms, 18 k-points, bands at 4 k-points): 75 s on 4 vCPUs (Intel Xeon 6975P-C).", "Our DFT code, HSE06 single point with band energies (40 atoms, 4 k-points, bands at 5 k-points): 10 min on 32 vCPUs (AMD EPYC).", "Our DFT code, r²SCAN DFPT permittivity and Born charges with their ground state (40 atoms, 9 k-points): 3.4 min on one H100 GPU.", "Our DFT code, r²SCAN DFPT Γ-point phonons with their ground state (40 atoms, 9 k-points): 11 s on one H100 GPU.", "pydefect, finite-size charge corrections, 8 runs: 3 to 4 s each on 4 vCPUs (AMD EPYC), summing to 27 s.", "Its runs, timed or not, include those on the perfect crystal, and the semilocal search for the defect's structures."]}}